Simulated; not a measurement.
{"property": "formation energy and charge levels of a defect in a 2D semiconductor or insulator", "host": "monolayer WS₂ (2H) under 2% biaxial tension", "formula": "WS2", "defect": "an adatom of Na", "symbol": "Na_ad", "series": ["Adatoms on monolayer WS₂ under 2% biaxial tension, with what is put in changing", "Na_ad in monolayer WS₂, with the biaxial strain changing"], "method": "Plane-wave PAW DFT in our DFT code, on a free-standing monolayer that repeats only in its plane, with no symmetry and no vibrations. r²SCAN+rVV10 made 66 rough relaxations in a cell of 48 sites at one k-point, from different sites, remade bonds, random moves and net spins, and from the lowest neutral shapes among 120 relaxations in a learned potential. The search had no starts from the learned potential PET-MAD. In 3,051 other cases its starts gave a neutral form over 0.1 eV (4% of a typical gap) below the other first starts' in 1.0%, and such a form of another defect in 2.4%. That test covered only neutral states. r²SCAN+rVV10 relaxed the lowest few at each charge in the main cell of 108 sites at Γ, and HSE06, which has no dispersion here, relaxed the lowest few of those, and each charge's shape at the next. r²SCAN+rVV10 also tried HSE06's lowest. rev-vdW-DF2 relaxed only r²SCAN+rVV10's lowest, or failing that HSE06's. Each of these three functionals has its own lattice, which is strained and held. Forces were brought under 0.025 eV/Å. The charges from −2 to +2 were tried. The screened hybrid is a single point on HSE06's structure. It is r²SCAN with a share of exact exchange that follows the sheet's calculated screening, from 6% at short range to 100% at long range. Spin–orbit coupling is only in the values that name it, which are single points with any moment along the normal. Each listed charge's lowest state in the main cell was tested by our DFT code's search for lower electronic states. A charged cell is corrected to a lone defect by our own form of the dielectric-slab correction (after Komsa and others, Phys. Rev. X 4, 031044), with r²SCAN+rVV10's static polarisabilities and the far atoms' potentials.", "lab_check_and_known_error": "This kind missed its lab check for levels, sites and ionisation energies, and passed it for the type of doping. The levels were measured by tunnelling in Mo and W dichalcogenides on substrates, while these sheets are free, and are themselves uncertain by 0.1 to 0.35 eV. With spin–orbit shifts added, HSE06's one-electron levels missed 21 measured depths by 0.30 eV on average (14% of the gap, against a mark of 10%), mostly by being shallower, and ordered 87% of clearly different pairs rightly. Its charge transition levels missed 12 by 0.29 eV (15%), the screened hybrid's by 0.27 (14%), and both ordered only 55% rightly. HSE06 had the measured type of doping in 24 of 26 cases, and the site, shape or spin in 10 of 14, some of them measured on thicker crystals, and two hosts' ionisation energies missed by 3% on average. Before doubtful measurements were set aside those were 25 of 29, 10 of 15 and, for three hosts, 6%. No formation energy was checked against a measurement. In r²SCAN+rVV10, and mostly in Mo and W dichalcogenides, a cell about twice as large moved formation energies and levels by 0.02 eV on average (under 1% of the mean energy or gap), though a shallow carrier's can move by 0.2. In that functional VASP repeated 49 formation energies to 0.02 eV on average (0.7% of their mean size), and 99 levels to under 0.01 eV (0.3% of the gap). In 59 cases from across this kind, a search with three times the starts found an HSE06 state that was over 0.1 eV lower (4% of a typical gap) at 10 of 195 charges, by up to 0.85 eV, though at none in a Mo or W dichalcogenide.", "definitions": "A defect counts as named while its guests stay near their sites and no other atom leaves its own by most of a bond. Other defects of the same atoms, such as swaps, weren't searched in full. Charge transition levels are thermodynamic, between the lowest shapes and spins found at each charge, and include the weakly screened energy of charging a sheet in vacuum. Of the band gaps, only the screened hybrid's and G₀W₀'s have that energy too, so a level just beyond another method's edge (a negative depth) can be inside a free sheet's gap. The screened hybrid's depths can be a few tenths of an eV too large, as its gap is mostly wider than G₀W₀'s and lacks spin–orbit coupling. A substrate or a dielectric would narrow the gap, and make donors and acceptors shallower. A carrier spreads over the cell if its mean weight on the outer half of the atoms is over 60% of that on all. A charge that is only such a carrier isn't counted, and a method that doesn't hold a charge has no value for its levels. A defect that is positive at mid-gap acts as a donor, and one that is negative as an acceptor, while a neutral one may still be a deep trap. There two charges are given where a level lies within 0.1 eV, and a neutral defect's spread carrier counts as given up. The screening length is 2π times the in-plane polarisability. One-electron levels are Kohn–Sham eigenvalues above that method's valence band, aligned by the far atoms with no charge correction. They're among the ten bands on either side of the last filled one, less those that spread over the cell. Without spin or spin–orbit coupling each holds two electrons. HSE06's solid reservoirs have r²SCAN+rVV10's cells, which are scaled to its own minimum unless they hold layers, chains or molecules. In a limit that is rich in one of the host's elements, the monolayer sets the other's, and no further compound is considered. A method in which the monolayer is unstable against its elements has no such limits. Heights count from the bent sheet, and nearest atoms are in Å from the defect's middle, with z along the normal. Moments are Hirshfeld's. A small v is a vacancy.", "notes": ["At the charge +2, r²SCAN+rVV10 didn't hold a further hole at the defect.", "At the charge -1, r²SCAN+rVV10 didn't hold a further electron at the defect.", "At the charge -2, r²SCAN+rVV10 didn't hold a further electron at the defect."], "host_values": {"lattice_constants_Å": {"HSE06": [3.222], "r²SCAN+rVV10": [3.233], "rev-vdW-DF2": [3.237]}, "bonds_in_HSE06_Å": {"W–S": [2.41]}, "band_gap_eV": {"HSE06": 1.87, "screened hybrid": 2.42, "r²SCAN+rVV10": 1.47, "rev-vdW-DF2": 1.45, "r²SCAN+rVV10 with spin–orbit coupling": 1.43}, "valence_band_from_the_vacuum_eV": {"HSE06": -6.02, "screened hybrid": -6.32, "r²SCAN+rVV10": -5.82, "rev-vdW-DF2": -5.87, "r²SCAN+rVV10 with spin–orbit coupling": -5.79}, "static_screening_length_in_r²SCAN+rVV10_Å": 39.2, "formation_energy_eV_per_formula_unit": {"HSE06": -2.7, "r²SCAN+rVV10": -2.51, "rev-vdW-DF2": -2.45}}, "formation_energy_when_neutral_eV": {"caution": "Some of these results are doubtful; see the notes after them.", "from bcc Na": {"HSE06": -0.15, "r²SCAN+rVV10": -0.41, "rev-vdW-DF2": -0.25}, "notes_on_the_results": {"caution": ["A carrier spreads over the cell, so this value depends on the cell's size. In r²SCAN+rVV10 it moves by +0.34 eV from Γ to the zone's boundary."]}}, "energy_released_as_the_free_neutral_atom_joins_the_sheet_eV": {"HSE06": 1.2, "r²SCAN+rVV10": 1.55, "rev-vdW-DF2": 1.26}, "charge_with_the_Fermi_level_at_mid_gap": {"HSE06": "+1", "screened hybrid": "+1", "r²SCAN+rVV10": "+1", "rev-vdW-DF2": "+1"}, "charges_stable_within_the_gap": {"HSE06": [1, 0], "screened hybrid": [1, 0]}, "charge_transition_levels": [{"transition": "(+1/0)", "caution": "Some of these results are doubtful; see the notes after them.", "from_the_vacuum_eV": {"HSE06": -4.6, "screened hybrid": -4.64, "r²SCAN+rVV10": -4.73, "rev-vdW-DF2": -4.78, "r²SCAN+rVV10 with spin–orbit coupling": -4.74}, "above_the_valence_band_eV": {"HSE06": 1.42, "screened hybrid": 1.68, "r²SCAN+rVV10": 1.09, "rev-vdW-DF2": 1.08, "r²SCAN+rVV10 with spin–orbit coupling": 1.05}, "below_the_conduction_band_eV": {"HSE06": 0.45, "screened hybrid": 0.74, "r²SCAN+rVV10": 0.38, "rev-vdW-DF2": 0.37, "r²SCAN+rVV10 with spin–orbit coupling": 0.38}, "notes_on_the_results": {"caution": ["A carrier spreads over the cell, so this is a shallow, band-like level whose depth is mostly set by the cell's size, above all in the screened hybrid. In r²SCAN+rVV10 it moves by +0.34 eV from Γ to the zone's boundary."]}}], "agreement_of_the_methods": "HSE06, r²SCAN+rVV10 and rev-vdW-DF2 agree on the sign of the formation energy from the elements, and span 0.26 eV, or 63% of the largest. HSE06, screened hybrid, r²SCAN+rVV10 and rev-vdW-DF2 agree on its charge at mid-gap. From the vacuum, the 4 functionals' (+1/0) levels span 0.18 eV, or 10% of HSE06's gap.", "states": [{"charge": 1, "method": "HSE06", "net_spin_μB": 0, "structure": "One Na lies 2.13 Å beyond the sheet's outer plane of atoms, in line with a site of W along the normal, with 3 S at 2.85 Å and 1 W at 3.68 Å.", "Bader_charges_e": ["Na +0.92"], "one_electron_levels_in_the_gap_eV": {"HSE06": [], "r²SCAN+rVV10 with spin–orbit coupling": []}, "charge_correction_eV": 1.02, "nearest_atoms": ["Na 0.00 0.00 3.68", "S 0.00 1.87 1.54", "S 1.62 -0.94 1.54", "S -1.62 -0.94 1.54", "W 0.00 0.00 0.01"], "next_states_found": [{"higher_by_eV": {"HSE06": 0.03}, "net_spin_μB": 0, "structure": "One Na lies 2.16 Å beyond the sheet's outer plane of atoms, in a hollow, with 3 S at 2.86 Å."}]}, {"charge": 0, "method": "HSE06", "net_spin_μB": 1, "structure": "One Na lies 2.02 Å beyond the sheet's outer plane of atoms, in line with a site of W along the normal, with 3 S at 2.77 Å and 1 W at 3.57 Å.", "largest_moments_μB": ["W 0.12", "W 0.08", "W 0.08", "W 0.08", "W 0.08", "W 0.08", "W 0.08"], "Bader_charges_e": ["Na +0.91"], "electrons_spread_over_the_cell": 1, "one_electron_levels_in_the_gap_eV": {"HSE06": [], "r²SCAN+rVV10 with spin–orbit coupling": []}, "nearest_atoms": ["Na 0.00 0.00 3.57", "S 0.00 1.88 1.53", "S 1.63 -0.94 1.53", "S -1.63 -0.94 1.53", "W 0.00 0.00 0.00"], "next_states_found": [{"higher_by_eV": {"HSE06": 0.03}, "net_spin_μB": 1, "structure": "One Na lies 2.04 Å beyond the sheet's outer plane of atoms, in a hollow, with 3 S at 2.78 Å."}]}], "lowest_neutral_shapes_of_the_search": [{"method": "r²SCAN+rVV10, roughly, in the small cell", "above_the_lowest_eV": 0.0, "net_spin_μB": 1, "structure": "One Na lies 1.98 Å beyond the sheet's outer plane of atoms, in line with a site of W along the normal, with 3 S at 2.75 Å and 1 W at 3.52 Å."}, {"method": "r²SCAN+rVV10, roughly, in the small cell", "above_the_lowest_eV": 0.04, "net_spin_μB": 1, "structure": "One Na lies 1.99 Å beyond the sheet's outer plane of atoms, in a hollow, with 3 S at 2.75 (×2) and 2.76 Å."}], "run_times": ["r²SCAN+rVV10 single point in our DFT code (48 atoms): 14 s on 4 vCPUs (AMD EPYC).", "r²SCAN+rVV10 rough relaxations of the search, up to eight in turn, in our DFT code, 14 runs (49 atoms): 61 to 9,126 s each on 4 vCPUs (AMD EPYC 9755).", "relaxations with a learned potential, and not DFT (49 atoms): 7 s on one shared H100.", "r²SCAN+rVV10 single point in our DFT code, 4 runs (108 to 109 atoms): 24 to 128 s each on 16 vCPUs (AMD EPYC, AMD EPYC 9755, Intel Xeon 6975P-C).", "r²SCAN+rVV10 relaxation in our DFT code, 8 runs (109 atoms): 61 to 1,074 s each on 16 vCPUs (AMD EPYC 9755).", "HSE06 single point in our DFT code (108 atoms): 12 s on one H200.", "HSE06 relaxation in our DFT code, 4 runs (109 atoms): 11 to 23 s each on one H100.", "HSE06 search for a lower electronic state in our DFT code, 4 runs (109 atoms): 36 to 87 s each on one H100.", "r²SCAN+rVV10 search for a lower electronic state in our DFT code, 4 runs (109 atoms): 423 to 1,022 s each on 16 vCPUs (AMD EPYC 9755, Intel Xeon Platinum 8488C).", "screened hybrid single point in our DFT code (108 atoms): 218 s on 32 vCPUs (AMD EPYC).", "screened hybrid single point with a search for a lower electronic state in our DFT code, 2 runs (109 atoms): 30 to 133 s each on one H100.", "rev-vdW-DF2 single point in our DFT code (108 atoms): 20 s on 16 vCPUs (AMD EPYC).", "rev-vdW-DF2 relaxation with a search for a lower electronic state in our DFT code, 2 runs (109 atoms): 98 to 277 s each on 16 vCPUs (AMD EPYC 9755).", "r²SCAN+rVV10 spin–orbit single point in our DFT code (108 atoms): 127 s on 32 vCPUs (Intel Xeon).", "r²SCAN+rVV10 spin–orbit single point with a search for a lower electronic state in our DFT code, 2 runs (109 atoms): 16 to 45 s each on one H100."]}